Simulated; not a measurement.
{"material": "amorphous Si₂N₂O", "defect": "Tl in place of Si", "method": "These results are calculated by density functional theory, in the hybrid HSE06 unless a key names another functional. The film is modelled by 6 periodic cells, with no surface, which were chosen from 32 for a low energy, a wide gap and few dangling bonds. First the learned potential PET-MAD-S 1.6 quenched 1 from the melt at about 60 K/ps, with springs to keep hot anions from pairing; learned NEP potentials quenched 5 from the melt at about 4 K/ps and a chosen density, with springs against gas molecules, and the learned PET-MAD-S 1.6 annealed those. r²SCAN then aged each by keeping whichever of over 100 local disturbances lowered it, and r²SCAN+rVV10 relaxed it to zero stress. Plain r²SCAN then relaxed its atoms once more. Each site is a random Si atom of a cell. The film only relaxes about the defect, and isn't melted or annealed with it, so an impurity that was there during growth may be bonded otherwise. Our plane-wave PAW DFT code relaxed each charge at fixed volume and spin, first in r²SCAN (500 eV) from distorted starts and from the neighbouring charges' structures, and then in HSE06 (450 eV) from the best of those, at the k-point (¼, ¼, ¼), with Γ too for the band edges. Spin–orbit coupling and zero-point motion are left out. Charged cells have Kumagai and Oba's correction, and vertical levels that of Gake et al., both in our own code, with the film's dielectric constants from perturbation theory in r²SCAN, at Γ in one to three of its cells.", "known_error": "In our tests, mostly on vacancies, H and main-group guests in oxides and nitrides, a site's thermodynamic level in HSE06 moved by 0.05 eV in VASP at the same structures (root mean square), by 0.2 in a cell four times as large, and by 0.2 with 60% more starts, which moved a mean of six sites by 0.1. Most hardly moved, and a few by 1 eV or more. Those starts moved HSE06's vertical levels by 0.4 eV, and formation energies in both HSE06 and r²SCAN by 0.2, apart from two sites in Si₃N₄. Where we compared them, HSE06's gaps of such cells lay from about 1.5 eV under measured ones (SiO₂ and AlN) to about 1 over (Nb₂O₅), so whether a level near an edge is in a real film's gap isn't settled.", "check_against_measurements": "We found no measured level of an identified defect in an amorphous nitride. In HSE06, eleven vertical levels in amorphous oxides were 0.9 eV from measured absorption, photoemission and detrapping energies (root mean square), which misses our bar of 0.6, though an absorption also has the attraction that these leave out. The error in a change was 1.2 eV, against 2.1 for predicting none. HSE06's thermodynamic levels in two silicate glasses failed against redox potentials in melts: under 80% of pairs were in order, and changes were worse than predicting none. A melt compensates each charge and these cells don't, and the errors follow the defect's charge, by about 1 eV for each unit.", "definitions": "A level is the Fermi level at which two relaxed charges are equal in energy, whatever barrier lies between them. A vertical level keeps the atoms of its first charge, and has no attraction between electron and hole. Each method's edges are its own highest filled and lowest empty levels of the same cell with nothing added. They can be tail states, and they and the film's own traps can lie on the miscoordinated atoms that a fast quench leaves. U is the level at which a charge gains an electron less that at which it loses one. It is given only at sites where every carrier is on or beside the defect, and the spin on the Tl changes in both steps with no bond between anions made or broken, so its mean needn't be the difference of the mean levels. A carrier counts as spread if under about half of it lies in a sphere of 15 atoms' volume. So small a cell can't hold a shallow, hydrogen-like state. A state with no unpaired electron is spin-restricted. Each method has its own state of each charge, which is the lowest that it found, except that one with a spread carrier has to be 0.7 eV lower to count, and one with a carrier trapped elsewhere 0.5 eV. Charges that weren't tried can be lower, as the film itself can trap further carriers. A bond is any contact within 0.45 Å of the covalent radii's sum that no third atom bridges at over 80°. Formation energies have the Fermi level at the method's own valence edge, and exchange atoms with hcp Tl and Si. They leave out what the glass itself gained, where undoing the defect shows a gain. If the Tl held all the change, its formal valence would be the charge plus 4. An atom's spin or share is that in its Voronoi cell.", "charges_tried": ["0", "−1", "−2"], "charges_left_out_as_too_large_for_the_cell": ["−3"], "site": "1 of 6", "place_angstrom": [3.92, 1.23, 2.32], "bonds_of_the_Si_that_was_there_in_r2scan": "O at 1.63, N at 1.70, N at 1.73, N at 1.73 Å", "the_host_cells_atoms_by_number_of_bonds_in_r2scan": {"N": {"3": 44}, "O": {"2": 22}, "Si": {"4": 44}}, "structure_before_relaxing_made_from_the_r2scan_host": {"lattice_angstrom": [[11.022, -0.137, 0.061], [-0.137, 10.921, 0.035], [0.061, 0.035, 10.791]], "positions_angstrom": {"N1": [3.45, 0.89, 3.95], "N2": [7.99, 3.3, 9.17], "N3": [1.53, 9.65, 4.34], "N4": [6.12, 5.06, 7.89], "N5": [3.49, 0.44, 9.02], "N6": [10.26, 2.83, 3.14], "N7": [5.55, 7.4, 6.23], "N8": [6.37, 1.04, 4.39], "N9": [5.03, 4.61, 10.49], "N10": [3.64, 9.05, 10.58], "N11": [4.93, 0.68, 6.58], "N12": [4.88, 2.7, 8.5], "N13": [4.54, 2.79, 2.05], "N14": [6.62, 2.12, 0.44], "N15": [1.38, 8.79, 1.58], "N16": [0.16, 9.2, 6.72], "N17": [6.08, 4.74, 2.17], "N18": [4.64, 6.94, 9.14], "N19": [0.5, 1.02, 10.42], "N20": [4.67, 9.4, 4.94], "N21": [1.73, 7.89, 9.53], "N22": [10.86, 1.03, 7.78], "N23": [0.22, 6.28, 5.93], "N24": [6.95, 2.76, 6.6], "N25": [2.53, 2.38, 7.16], "N26": [7.3, 9.43, 4.46], "N27": [10.36, 9.59, 9.31], "N28": [8.84, 5.11, 7.34], "N29": [10.56, 7.89, 3.03], "N30": [3.05, 0.75, 0.91], "N31": [2.53, 7.8, 6.18], "N32": [8.3, 6.75, 2.13], "N33": [10.37, 7.36, 0.24], "N34": [9.1, 0.98, 10.05], "N35": [9.21, 7.87, 5.26], "N36": [0.75, 1.43, 5.12], "N37": [8.6, 5.72, 10.04], "N38": [2.05, 6.96, 3.7], "N39": [0.64, 3.85, 7.04], "N40": [9.26, 0.19, 4.24], "N41": [9.79, 4.44, 0.94], "N42": [3.1, 6.57, 0.95], "N43": [4.09, 9.12, 7.78], "N44": [10.11, 7.2, 8.21], "O45": [8.88, 10.09, 6.84], "O46": [9.87, 9.85, 1.2], "O47": [10.54, 3.34, 9.5], "O48": [2.37, 10.61, 6.56], "O49": [6.84, 0.93, 8.58], "O50": [6.06, 7.17, 3.55], "O51": [3.49, 4.93, 3.18], "O52": [5.25, 3.57, 4.64], "O53": [3.29, 4.76, 8.22], "O54": [2.64, 5.07, 5.75], "O55": [0.96, 5.16, 2.22], "O56": [7.74, 3.3, 3.99], "O57": [2.48, 2.73, 9.91], "O58": [1.22, 2.88, 1.32], "O59": [0.76, 0.7, 2.84], "O60": [7.61, 0.08, 2.02], "O61": [5.17, 0.2, 2.26], "O62": [9.73, 3.52, 5.61], "O63": [5.55, 10.76, 10.72], "O64": [5.86, 6.99, 0.84], "O65": [9.43, 5.41, 3.97], "O66": [7.38, 7.38, 8.23], "Si67": [5.92, 6.76, 7.84], "Si68": [9.25, 3.81, 4.11], "Si69": [10.39, 4.69, 6.56], "Si70": [5.65, 3.52, 0.91], "Si71": [5.9, 1.73, 7.52], "Si72": [6.59, 2.67, 4.93], "Si73": [6.59, 6.4, 2.18], "Si74": [6.31, 0.56, 1.16], "Si75": [4.82, 4.06, 3.15], "Si76": [1.79, 0.45, 4.12], "Si77": [10.37, 7.54, 6.53], "Si78": [-0.01, 8.1, 9.4], "Si79": [3.89, 10.71, 10.58], "Si80": [7.62, 0.06, 3.66], "Si81": [3.29, 2.1, 8.67], "Si82": [8.79, 9.6, 5.28], "Si83": [9.26, 6.14, 0.75], "Si84": [4.81, 4.37, 8.78], "Si85": [4.87, 0.24, 4.88], "Si86": [9.22, 4.12, 10.12], "Si87": [6.03, 8.3, 4.73], "Si88": [10.08, 10.69, 10.61], "Si89": [1.87, 6.44, 5.35], "Si90": [4.15, 8.36, 6.25], "Si91": [1.65, 9.28, 5.99], "Si92": [9.28, 7.0, 3.66], "Si93": [0.86, 2.12, 6.69], "Si94": [7.5, 4.04, 7.65], "Si95": [10.61, 1.26, 3.86], "Si96": [2.34, 4.12, 7.06], "Si97": [3.67, 10.72, 7.55], "Si98": [4.69, 6.29, 10.82], "Si99": [10.53, 1.73, 9.34], "Si100": [10.69, 8.48, 1.47], "Si101": [2.33, 8.04, 0.41], "Si102": [8.66, 6.42, 8.5], "Si103": [7.6, 1.76, 9.76], "Si104": [0.05, 3.86, 1.82], "Si105": [10.28, 10.24, 7.7], "Si106": [1.23, 8.39, 3.25], "Si107": [1.76, 1.75, 0.3], "Si108": [2.42, 5.86, 2.42], "Si109": [3.47, 8.23, 9.07], "Tl110": [3.92, 1.23, 2.32]}}, "gap_in_hse06_ev": 5.14, "gap_in_r2scan_ev": 4.16, "levels": [{"charges": "0/−1", "above_valence_edge_in_hse06_ev": 0.85, "below_conduction_edge_in_hse06_ev": 4.28, "above_valence_edge_in_r2scan_ev": 0.37, "notes_on_hse06": ["Here the spin changes on the atoms beside the Tl, and hardly on the Tl itself."]}, {"charges": "−1/−2", "above_valence_edge_in_hse06_ev": 3.91, "below_conduction_edge_in_hse06_ev": 1.23, "above_valence_edge_in_r2scan_ev": 3.04}], "vertical_levels": [{"from_charge": "0", "to_charge": "−1", "above_valence_edge_in_hse06_ev": 1.9, "below_conduction_edge_in_hse06_ev": 3.23}, {"from_charge": "−1", "to_charge": "−2", "above_valence_edge_in_hse06_ev": 5.84, "below_conduction_edge_in_hse06_ev": -0.7, "notes_on_hse06": ["Here it lies within the conduction band."]}, {"from_charge": "−2", "to_charge": "−1", "above_valence_edge_in_hse06_ev": 2.36, "below_conduction_edge_in_hse06_ev": 2.77}], "states_in_hse06": [{"charge": "0", "unpaired_electrons": 1, "carriers": "on or beside the defect", "lowest_of_the_charges_tried_at_fermi_levels": "below 0.85 eV", "formation_energy_in_r2scan_ev": 8.82, "bonds_of_the_added_Tl": "N at 2.04, N at 2.11, N at 2.13, O at 2.37 Å", "atoms_with_most_spin": [{"atom": "N1", "spin": 0.68, "from_the_added_atom_angstrom": 2.1, "bonds": "Si at 1.74, Si at 1.83, Tl at 2.11 Å"}, {"atom": "O61", "spin": 0.2, "from_the_added_atom_angstrom": 2.4, "bonds": "Si at 1.81, Si at 1.84, Tl at 2.37 Å"}], "other_minima": [{"uncorrected_energy_over_this_in_hse06_ev": 0.4, "unpaired_electrons": 1}], "unpaired_electrons_tried_in_either_method": [1], "starts": {"HSE06": 3, "r²SCAN": 16}, "largest_force_ev_per_angstrom": 0.028, "relaxed_positions_of_atoms_that_moved_over_0.15_angstrom": {"N1": [3.3, 0.95, 4.4], "N8": [6.49, 1.11, 4.57], "N13": [5.03, 2.68, 2.08], "N14": [6.75, 2.27, 0.48], "N17": [6.17, 4.86, 2.13], "N19": [0.29, 1.02, 10.33], "N30": [2.64, 0.62, 0.72], "N34": [8.95, 0.87, 9.98], "O49": [6.66, 0.92, 8.68], "O51": [3.54, 4.71, 2.97], "O57": [2.36, 2.74, 9.82], "O59": [0.78, 0.64, 2.99], "O60": [7.38, 0.4, 2.16], "O61": [4.98, 0.15, 2.9], "O63": [5.19, 11.21, 11.23], "Si70": [5.84, 3.67, 0.83], "Si74": [5.95, 1.09, 1.65], "Si75": [5.03, 4.06, 3.12], "Si76": [1.67, 0.32, 4.38], "Si79": [3.76, 10.79, 10.62], "Si85": [4.95, 0.23, 4.71], "Si99": [10.32, 1.7, 9.29], "Si107": [1.56, 1.73, 0.11], "Tl110": [3.2, 1.63, 2.4]}}, {"charge": "−1", "unpaired_electrons": 0, "lowest_of_the_charges_tried_at_fermi_levels": "above 0.85 eV and below 3.91 eV", "formation_energy_in_r2scan_ev": 9.19, "correction_included_in_hse06_ev": 0.11, "bonds_of_the_added_Tl": "N at 2.02, N at 2.05, N at 2.19, O at 2.31 Å", "unpaired_electrons_tried_in_either_method": [0], "starts": {"HSE06": 1, "r²SCAN": 9}, "largest_force_ev_per_angstrom": 0.027, "relaxed_positions_of_atoms_that_moved_over_0.15_angstrom": {"N1": [3.3, 0.97, 4.44], "N8": [6.47, 1.12, 4.55], "N13": [5.02, 2.65, 2.06], "N14": [6.76, 2.28, 0.46], "N19": [0.31, 1.03, 10.35], "N30": [2.7, 0.63, 0.67], "N34": [8.97, 0.88, 10.0], "N36": [0.62, 1.43, 5.24], "O49": [6.7, 0.92, 8.67], "O51": [3.53, 4.72, 2.97], "O59": [0.78, 0.65, 3.01], "O60": [7.48, 0.46, 2.13], "O61": [5.12, 0.09, 2.83], "O63": [5.25, 11.19, 11.18], "Si70": [5.82, 3.65, 0.83], "Si74": [6.0, 1.05, 1.64], "Si75": [5.0, 4.02, 3.1], "Si76": [1.72, 0.38, 4.41], "Si85": [4.91, 0.24, 4.65], "Si99": [10.34, 1.71, 9.31], "Si107": [1.59, 1.75, 0.12], "Tl110": [3.26, 1.4, 2.44]}}, {"charge": "−2", "unpaired_electrons": 1, "carriers": "on or beside the defect", "lowest_of_the_charges_tried_at_fermi_levels": "above 3.91 eV", "formation_energy_in_r2scan_ev": 12.23, "correction_included_in_hse06_ev": 0.72, "bonds_of_the_added_Tl": "N at 2.19, N at 2.24, N at 2.26 Å", "atoms_with_most_spin": [{"atom": "Tl110", "spin": 0.43}, {"atom": "N1", "spin": 0.18, "from_the_added_atom_angstrom": 2.2, "bonds": "Si at 1.65, Si at 1.71, Tl at 2.19 Å"}], "unpaired_electrons_tried_in_either_method": [1], "starts": {"HSE06": 1, "r²SCAN": 17}, "largest_force_ev_per_angstrom": 0.037, "relaxed_positions_of_atoms_that_moved_over_0.15_angstrom": {"N1": [3.28, 0.86, 4.37], "N8": [6.41, 1.1, 4.55], "N13": [5.12, 2.68, 2.09], "N14": [6.79, 2.28, 0.45], "N17": [6.27, 4.86, 2.12], "N19": [0.42, 0.93, 10.24], "N30": [2.76, 0.7, 0.85], "O48": [2.3, 10.54, 6.71], "O51": [3.7, 4.87, 2.98], "O52": [5.36, 3.7, 4.66], "O55": [1.11, 5.01, 2.17], "O58": [0.9, 2.77, 1.09], "O59": [0.68, 0.59, 2.95], "O60": [7.47, 0.5, 2.13], "O61": [5.13, 0.05, 2.78], "O63": [5.29, 11.21, 11.15], "Si70": [5.89, 3.66, 0.84], "Si74": [5.95, 1.05, 1.64], "Si75": [5.12, 4.08, 3.11], "Si76": [1.72, 0.36, 4.27], "Si79": [3.78, 10.84, 10.7], "Si85": [4.85, 0.19, 4.47], "Si107": [1.64, 1.67, 0.13], "Tl110": [3.0, 2.12, 2.6]}}]}